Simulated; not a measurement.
{"property": "capture of carriers at a defect's level", "host": "bixbyite In₂O₃", "formula": "In2O3", "space_group": "Ia-3", "defect": "Sn on a site of In next to a vacancy of In", "symbol": "Sn_In–v_In", "level": "(+2/+1)", "lies_on": "site 1 of In's 2 kinds (6 O at a mean 2.18 Å in the crystal) and site 2 of In's 2 kinds (6 O at a mean 2.19 Å in the crystal)", "series": ["Capture at the levels of Sn_In–v_In in bixbyite In₂O₃", "Capture at the (+2/+1) level of Sn_In in bixbyite In₂O₃, alone and with a neighbouring defect", "Capture at the (+2/+1) level of v_In in bixbyite In₂O₃, alone and with a neighbouring defect"], "method": "Every value is calculated by DFT, and not measured, in our plane-wave PAW DFT code. Each is under its method's name: the screened hybrid HSE06; DD-r²SCAN, which is r²SCAN with a share of 1/ε∞ = 0.232 of unscreened exact exchange; the middle-range hybrid HISS; or plain r²SCAN, whose gap is too narrow. The cell has 160 sites, on r²SCAN's lattice, with one mean-value k-point and smooth cutoffs centred on 510 eV (HSE06 and HISS) and 540 eV (DD-r²SCAN and r²SCAN). Each charge's start came from a search of many sites, shapes and spins in r²SCAN and HSE06, on an earlier build. HSE06 relaxed those starts. To find two states that a downhill path joins, one charge's structure is then given the other charge and relaxed. Each method relaxed both states at those spins, and followed each along the line through the minima, with closed shells kept unpolarised. Lower electronic states were searched for at both minima's structures, and not at the other points. The points take a looser SCF tolerance than the default, which moved a test's energy by under 0.2 meV. Where the carrier leaves its orbital on the defect, the difference of the two curves is extended as a straight line. Levels have Kumagai and Oba's correction (Phys. Rev. B 89, 195205), and count from that method's own band edges. The ions beyond the cell are added, as a second vibration that a point charge displaces, to the relaxation energies, Huang–Rhys factors, light, barriers and cross-sections. Cross-sections follow Alkauskas, Yan and Van de Walle (Phys. Rev. B 90, 075202), on each method's anharmonic curves. All take HSE06's electron–phonon coupling with the bands within 26 meV of the edge, uncorrected for the cell's charge, and a point charge's Sommerfeld factor at HSE06's harmonic mean mass. That analysis is by our own code. There is no spin–orbit coupling, dispersion term, vibrational entropy or narrowing of the gap by vibrations.", "lab_check": {"result": "This kind missed most of the marks that were set before it was compared with measurements. Only its levels passed. The figures are HSE06's, mostly for Si, Ge and GaN, and no gate oxide or silicon nitride was checked.", "levels": "Passed in HSE06 and DD-r²SCAN, and missed in the other two. 55 of 57 were found, and missed by 0.13 eV on average (10% of the gap), and by up to 0.67. DD-r²SCAN's missed by 0.13, HISS's by 0.18 and r²SCAN's by 0.28. Differences within a host missed by 0.14 eV, which is 90% of their mean size, though those over 0.2 eV had the right sign in 93% of pairs. The only three in oxides (Ga₂O₃ and ZnO) were all about 0.4 eV too shallow (34 to 71% of their depth). HSE06's gaps of GaN and AlN are 8% too narrow, and the other hybrids' 5 to 16% too wide. Oxides' gaps may be further off.", "relaxation_energies": "Missed. 20 were too large by 0.17 eV on average (53% of the measured mean), as an offset and not a factor, and the other hybrids' were larger still. In GaN about 0.07 eV of that comes from how the measured ones are defined. Changes within a host were good to 28%, and those over 0.1 eV had the right sign in 96% of pairs. Ten phonon energies were 37% too low, largely as they leave out the ions beyond the cell.", "light": "Missed. All 16 energies were too low, by 0.45 eV on average (17%; DD-r²SCAN's missed by 12% and HISS's by 11%) and by up to 1.3 in ZnO, though changes over 0.2 eV within a host all had the right sign. Ten widths in GaN were within 11% on average, but their order was unreliable.", "cross_sections": "Missed badly. 30 of 44 got a value. The 16 that release under three times their relaxation energy were off by a median factor of 10, and by up to 10⁵. The other 14 were off by a median factor of about 6,000, and by up to 10¹⁰ or more, nearly all too low, as were all 7 at attractive centres.", "barriers": "Missed. The cross-sections' own had a value for only 11, which missed by 0.02 eV on average, or as much as their size. Of the 16 classical barriers on the curves, 8 were under 0.1 eV, and the rest were 0.12 to 2.3 eV. So a high barrier or a small cross-section here doesn't show that the real capture is slow."}, "known_error": "A random sample, of 69 levels of 25 defects, was repeated in HSE06 in a cell about twice as large, at one k-point. In gaps over 2 eV the levels moved by 0.3% of the gap on average, the relaxation energies by 1.5% of their mean and the barriers by 5% of theirs. In narrower gaps those were 1.3%, 7% and 27%, the last mostly in a few cases. Cross-sections typically moved under twofold, but at worst by over 10⁵ (in Ge). By the later, fuller set of those repeats, about one in nine distances between the minima, and one in seven Huang–Rhys factors, moved by 10% or more. Searching 26 crossings in all coordinates changed their barriers by about 20% of their mean, and lowered 5 by over 0.1 eV. In a small cell, VASP's HSE06 repeated 172 sums of the two relaxation energies to 0.3% of their mean in the wider gaps, and to 0.5% in the narrower. In one more it ended in another electronic state, and was 55% higher. A barrier that rests on an extended curve is rough. Searching 61 defects again, with three times the random moves, found a lower state at 7 of their 183 stable charges (4%).", "definitions": "Q is the mass-weighted distance along the straight line from the higher charge's minimum (x = 0) to the lower's (x = 1). A charge's relaxation energy is its energy at the other's structure above its own minimum. Its phonon energy is from the cell's curvature along Q about that minimum, and its Huang–Rhys factor counts the phonons in its relaxation. A barrier on the curves is the least classical energy at which the two states meet, with the carrier at its band's edge. Tunnelling or a crossing off the line can make a real activation energy far lower, and a repulsive centre's field adds to it. Marcus's is (released − λ)²/4λ, for the mean relaxation energy λ, where the two are within twofold. A capture is inverted if it releases more than the final charge's relaxation energy. Light's energies are vertical ones, between the level and that band's edge. They're given where they lie in the gap and both charges keep the carrier on the defect, and don't show that it glows. A width is at half height, for a Gaussian. It takes one vibration along the line for all those in the cell, and so is narrower than they would give wherever soft and stiff ones both take part. A cross-section is for direct capture by many phonons alone, into one final structure, and is the coefficient over √(3kT/m), with the density-of-states mass. It leaves out capture through excited or hydrogen-like states, other vibrations, Auger capture and light, so a real one can be far larger. The carrier is taken to be in its band, though many oxides trap holes by themselves. A host's atom between the sites, with an empty site beside it, has sometimes just swung aside by about 1 Å, with its bonds whole. A small v is a vacancy.", "notes_with_values_in_HSE06_unless_they_name_another_method": ["In this host HSE06 traps a hole with no defect, about 0.12 eV from its band's edge. So a defect binds one only by as much as its level is deeper than that.", "Some of these results are doubtful; see the notes after them."], "band_gap_eV": {"HSE06": 2.6, "DD-r²SCAN": 3.52, "HISS": 3.55, "r²SCAN": 1.67}, "level_above_valence_band_eV": {"HSE06": 0.59, "DD-r²SCAN": 1.16, "HISS": 1.12, "r²SCAN": -0.05}, "distance_between_the_minima_u½Å": {"HSE06": 2.89, "DD-r²SCAN": 2.99, "HISS": 3.08, "r²SCAN": 1.94}, "longest_move_of_an_atom_Å": {"HSE06": 0.16, "DD-r²SCAN": 0.17, "HISS": 0.17, "r²SCAN": 0.1}, "part_of_each_relaxation_energy_from_ions_beyond_the_cell_eV": 0.22, "states": [{"charge": 2, "net_spin_μB": 2, "structure_in_HSE06": "One Sn lies on a 6-fold site of In, with 6 O at 1.99 to 2.15 Å. A 6-fold site of In is empty, 3.32 Å from the Sn. Of the host's other atoms, these have drawn together: O–O from 2.96 to 1.30 Å. Of the host's other atoms, these have drawn apart: In–O from 2.23 to 3.17 Å and O–In from 2.23 to 3.12 Å.", "relaxation_is_a_rough_one_from_an_extended_curve_in": "r²SCAN", "relaxation_energy_eV": {"HSE06": 0.84, "DD-r²SCAN": 1.05, "HISS": 1.19, "r²SCAN": 0.43}, "phonon_energy_meV": {"HSE06": 27, "DD-r²SCAN": 28, "HISS": 29, "r²SCAN": 23}, "Huang_Rhys_factor": {"HSE06": 26.0, "DD-r²SCAN": 33.0, "HISS": 37.0, "r²SCAN": 12.0}}, {"charge": 1, "net_spin_μB": 1, "structure_in_HSE06": "One Sn lies on a 6-fold site of In, with 6 O at 1.99 to 2.15 Å. A 6-fold site of In is empty, 3.32 Å from the Sn. Of the host's other atoms, these have drawn together: O–O from 2.96 to 1.30 Å. Of the host's other atoms, these have drawn apart: In–O from 2.23 to 3.17 Å and O–In from 2.23 to 3.13 Å.", "relaxation_energy_eV": {"HSE06": 1.09, "DD-r²SCAN": 1.17, "HISS": 1.26, "r²SCAN": 0.61}, "phonon_energy_meV": {"HSE06": 31, "DD-r²SCAN": 31, "HISS": 32, "r²SCAN": 30}, "Huang_Rhys_factor": {"HSE06": 31.0, "DD-r²SCAN": 33.0, "HISS": 36.0, "r²SCAN": 16.0}}], "electron_capture": {"reaction": "Sn_In–v_In(+2) + e⁻ → Sn_In–v_In(+1)", "centre": "attractive", "energy_released_eV": {"HSE06": 2.02, "DD-r²SCAN": 2.36, "HISS": 2.42, "r²SCAN": 1.72}, "barrier_rests_on_an_extended_curve_in": "r²SCAN", "Marcus's_barrier_eV": {"HSE06": 0.29, "DD-r²SCAN": 0.35, "HISS": 0.29, "r²SCAN": 0.7}, "emitted_light_eV": {"HSE06": 0.93, "DD-r²SCAN": 1.19, "HISS": 1.16, "r²SCAN": 1.11}, "its_width_at_0_K_eV": {"HSE06": 0.48, "DD-r²SCAN": 0.49, "HISS": 0.5, "r²SCAN": 0.4}, "absorbed_light_that_frees_the_carrier_eV": {"DD-r²SCAN": 3.41}, "doubts_on_the_cross_section": "With the coupling at Sn_In–v_In(+1) instead, HSE06 gives 2.4e-17 cm², though that coupling may be another orbital's. An attractive centre often captures much faster through its hydrogen-like states.", "direct_multiphonon_cross_section_at_300_K_cm²": {"HSE06": 3.2e-16, "DD-r²SCAN": 2.1e-17, "HISS": 4.3e-17, "r²SCAN": 6e-18}, "its_range_among_the_hybrids_in_decades": 1.2, "in_HSE06": {"coupling_eV_per_u½Å": 0.065, "coupling_taken_at": "Sn_In–v_In(+2)", "Sommerfeld_factor_at_300_K": 14.0, "coefficient_at_300_K_cm³_per_s": 8e-09, "cross_section_cm²": {"150 K": 8.3e-17, "450 K": 8.4e-16}, "its_activation_energy_near_300_K_eV": 0.06}}, "hole_capture": {"reaction": "Sn_In–v_In(+1) + h⁺ → Sn_In–v_In(+2)", "centre": "repulsive", "energy_released_eV": {"HSE06": 0.59, "DD-r²SCAN": 1.16, "HISS": 1.12, "r²SCAN": -0.05}, "barrier_rests_on_an_extended_curve_in": "HSE06 and DD-r²SCAN", "barrier_on_the_curves_eV": {"HSE06": 0.03, "DD-r²SCAN": 0.0, "HISS": 0.0}, "Marcus's_barrier_eV": {"HSE06": 0.04, "DD-r²SCAN": 0.0, "HISS": 0.0, "r²SCAN": 0.16}, "emitted_light_eV": {"DD-r²SCAN": 0.11}, "absorbed_light_that_frees_the_carrier_eV": {"HSE06": 1.68, "DD-r²SCAN": 2.33, "HISS": 2.39, "r²SCAN": 0.56}, "doubts_on_the_cross_section": "A point charge overstates the repulsion of so heavy or weakly screened a carrier.", "direct_multiphonon_cross_section_at_300_K_cm²": {"HSE06": 1.1e-20, "DD-r²SCAN": 4e-20, "HISS": 3.5e-20, "r²SCAN": 3.6e-23}, "its_range_among_the_hybrids_in_decades": 0.6, "in_HSE06": {"coupling_eV_per_u½Å": 0.015, "coupling_taken_at": "Sn_In–v_In(+2)", "Sommerfeld_factor_at_300_K": 3.1e-06, "coefficient_at_300_K_cm³_per_s": 5.6e-14, "cross_section_cm²": {"150 K": 1.9e-22, "450 K": 7e-20}, "its_activation_energy_near_300_K_eV": 0.13}}, "agreement_between_methods": {"the_level_lies": {"in the gap's lower half": "HSE06, DD-r²SCAN and HISS", "outside the gap": "r²SCAN"}, "the_lower_barrier_on_the_curves_is": {"the hole's": "HSE06, DD-r²SCAN, HISS and r²SCAN"}, "the_electron's_capture_is": {"inverted": "HSE06, DD-r²SCAN, HISS and r²SCAN"}, "the_hole's_capture_is": {"not inverted": "HSE06, HISS and r²SCAN", "inverted": "DD-r²SCAN"}, "range_of_λ_among_the_hybrids_as_percent_of_its_mean": 24}, "atoms_in_HSE06": {"orbital_that_takes_the_carrier": "By Löwdin's projections at x = 0.5 and one k-point, which can make like atoms differ, it has 75% on O10 (mostly p) and 6% on O9 (mostly p), and 3% on the half of the atoms that is furthest from the defect.", "bonds_and_near_distances_that_change_most_Å_from_+2_to_+1": ["O10–In1 2.269 → 2.099", "O10–In3 2.178 → 2.047", "In2–O10 2.190 → 2.073", "O9–O10 2.944 → 3.057", "O9–O4 3.916 → 4.011", "In2–O14 2.133 → 2.220", "In3–O15 2.166 → 2.228", "O12–In3 2.176 → 2.237", "O9–O2 3.944 → 4.000"], "shortest_distances_between_a_vacancy's_neighbours_Å": ["O–O 1.30 → 1.30 (2.96 in the perfect crystal)", "O–O 2.94 → 2.96 (2.83 in the perfect crystal)", "O–O 2.94 → 3.06 (2.83 in the perfect crystal)", "O–O 3.13 → 3.12 (2.81 in the perfect crystal)", "O–O 3.12 → 3.14 (2.81 in the perfect crystal)", "O–O 3.24 → 3.29 (2.81 in the perfect crystal)"], "columns": "atom | place at x = 0, in Å from the defect's middle | move to x = 1, in Å | moments at x = 0 and 1, in μB | Bader charges likewise", "nearest_atoms": ["Sn1 | -1.09 0.00 1.26 | 0.00 0.00 0.00 | 0.00 0.00 | 2.56 2.56", "O1 | 2.85 0.42 -1.74 | 0.02 0.02 0.01 | 0.47 0.47 | -0.39 -0.39", "O2 | 2.85 -0.46 -0.78 | 0.01 0.02 0.01 | 0.46 0.46 | -0.41 -0.41", "O3 | 0.12 1.43 0.57 | 0.00 0.01 0.01 | 0.00 0.00 | -1.29 -1.29", "O4 | -0.20 -1.46 0.07 | -0.01 -0.01 0.04 | 0.01 0.00 | -1.28 -1.28", "O5 | -2.44 0.86 -0.08 | 0.00 0.01 0.01 | 0.00 0.00 | -1.31 -1.32", "O6 | -2.47 -1.30 2.18 | -0.01 0.00 0.01 | 0.00 0.00 | -1.31 -1.32", "O7 | 0.18 -0.91 2.69 | 0.00 0.00 0.02 | 0.00 0.00 | -1.32 -1.32", "O8 | -2.04 1.35 2.62 | 0.00 0.00 0.00 | 0.00 0.00 | -1.31 -1.31", "O9 | -0.11 1.47 -2.54 | -0.01 0.07 -0.01 | 0.04 0.01 | -1.26 -1.28", "O10 | 0.19 -1.42 -3.04 | -0.02 -0.05 0.04 | 0.85 0.00 | -0.74 -1.28", "In1 | -1.13 -2.49 -1.53 | 0.07 0.03 -0.07 | 0.01 0.00 | 1.99 1.98", "In2 | -1.18 0.12 -3.78 | 0.12 -0.10 0.04 | 0.01 0.00 | 1.99 1.99", "In3 | 1.49 -2.96 -3.84 | -0.10 0.08 0.03 | 0.01 0.00 | 1.98 1.98", "O11 | 0.25 -4.03 -2.36 | -0.01 -0.12 -0.01 | 0.02 0.00 | -1.30 -1.31", "O12 | 3.04 -3.69 -2.49 | -0.02 0.01 0.00 | 0.00 0.00 | -1.30 -1.31", "O13 | -2.06 3.63 -2.44 | -0.02 0.02 0.01 | 0.00 0.00 | -1.31 -1.31", "O14 | -2.57 1.37 -4.80 | 0.05 -0.03 0.04 | 0.00 0.00 | -1.31 -1.31", "O15 | 2.65 -4.14 -5.25 | -0.03 0.03 0.03 | 0.00 0.00 | -1.31 -1.31"]}, "curves_in_HSE06": {"columns": "x | Q in u½Å | the cell's energy in eV above its own minimum, of Sn_In–v_In(+2) | of Sn_In–v_In(+1). Brackets mark a point that the curve leaves out, as one charge's electrons are changing their state there or before it, and a dash one that wasn't obtained.", "points": ["-1.94 | -5.61 | 2.590 | –", "-1.41 | -4.07 | 1.391 | –", "-0.91 | -2.63 | 0.594 | (2.762)", "-0.44 | -1.27 | 0.140 | 1.722", "0.00 | 0.00 | 0.000 | 0.871", "0.25 | 0.72 | 0.046 | 0.503", "0.50 | 1.44 | 0.180 | 0.230", "0.75 | 2.17 | 0.387 | 0.059", "1.00 | 2.89 | (0.616) | 0.000", "1.39 | 4.01 | (0.943) | 0.152", "1.76 | 5.10 | – | 0.616", "2.13 | 6.17 | – | 1.418", "2.51 | 7.24 | – | 2.622"]}, "host_crystal": {"primitive_cell_Å": ["5.0785 5.0785 5.0785", "5.0785 -5.0785 -5.0785", "-5.0785 5.0785 -5.0785"], "supercell_matrix": [[-1, 1, 0], [-1, -1, -2], [-1, -2, -1]], "nearest_image_Å": 14.4, "means_over_directions_in_r²SCAN": {"optical_permittivity": 4.31, "static_permittivity": 10.5, "mean_longitudinal_optical_phonon_meV": 70}, "masses_of_one_band_and_valley_in_HSE06": {"electron": {"density_of_states": 0.22, "harmonic_mean": 0.22}, "hole": {"density_of_states": 5.0, "harmonic_mean": 4.4}}}, "notes_on_the_results": {"notes_with_values_in_HSE06_unless_they_name_another_method": ["In HSE06 the carrier changes its orbital on the defect between the minima. The curves keep to one orbital, so barriers beyond that change are less sure.", "In r²SCAN the level lies outside the gap, so one of the two charges would give up its carrier to a band."]}, "run_times": ["HSE06 relaxation and search for lower electronic states in our DFT code, 3 runs (159 atoms): 33 to 38 s each on one H100.", "HSE06 in our DFT code: both charges' relaxations, the points of both curves, and the searches for lower electronic states (159 atoms): 264 s on one H100.", "HSE06 relaxation of the perfect supercell, and band edges in the primitive cell, in our DFT code (160 atoms): 18 s on one H200.", "HSE06 electron–phonon couplings with the band edges in our DFT code (159 atoms): 302 s on one H100.", "DD-r²SCAN in our DFT code: both charges' relaxations, the points of both curves, and the searches for lower electronic states (159 atoms): 382 s on one H100.", "DD-r²SCAN relaxation of the perfect supercell, and band edges in the primitive cell, in our DFT code (160 atoms): 17 s on one H100.", "HISS in our DFT code: both charges' relaxations, the points of both curves, and the searches for lower electronic states (159 atoms): 366 s on one H100.", "HISS relaxation of the perfect supercell, and band edges in the primitive cell, in our DFT code (160 atoms): 38 s on one H200.", "r²SCAN in our DFT code: both charges' relaxations, the points of both curves, and the searches for lower electronic states (159 atoms): 1,488 s on 32 vCPUs (AMD EPYC 9755).", "r²SCAN relaxation of the perfect supercell, and band edges in the primitive cell, in our DFT code (160 atoms): 28 s on 32 vCPUs (AMD EPYC)."]}